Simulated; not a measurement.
{"formula": "ScIr4Ga3", "space_group": "P4/mmm", "property": "plasma frequency and Fermi velocity", "method": {"name": "r²SCAN", "program": "The DFT code and BoltzTraP2 26.3.1", "known_error": "In our tests on 28 metals, its plasma frequencies missed the measured ones by 13% in the median and were mostly too high, most of all in the magnets Fe and FeSn, at 1.7 and 2.6 times the measured."}, "notes": ["BoltzTraP2 interpolated the bands from 1086 irreducible k-points. The sums over the Fermi surface are at 300 K, without spin–orbit coupling. The plasma frequency is Drude's, unscreened. All electrons are taken to have one mean free path λ, which isn't calculated. Correlations that make electrons heavier are left out."], "structure": {"cell": {"a": 4.228, "c": 6.463}, "sites": [["Sc", "1a", 0, 0, 0], ["Ir", "4i", 0, 0.5, 0.2645], ["Ga", "1b", 0, 0, 0.5], ["Ga", "1c", 0.5, 0.5, 0], ["Ga", "1d", 0.5, 0.5, 0.5]], "relaxed_in": "r²SCAN", "starting_structure": "a calculated one from the Alexandria database"}, "values": {"plasma_frequency_eV": 3.78, "rms_fermi_velocity_1e5_m_per_s": 5.82, "resistivity_times_mean_free_path_1e-16_ohm_m2": 22.2, "lowest_plasma_frequency_eV": 3.38, "highest_plasma_frequency_eV": 4.49, "resistivity_times_mean_free_path_along_best_axis_1e-16_ohm_m2": 13.7, "resistivity_times_mean_free_path_along_worst_axis_1e-16_ohm_m2": 32.2}, "ground_state": {"method": "r²SCAN", "program": "dft", "energy_above_hull_meV_per_atom": 0, "magnetic_order": "none"}, "notes_on_the_results": {"notes": ["The plasma frequency is 3.38 eV in the ab plane and 4.49 along c, with a root mean square of 3.78. On their own k-mesh, these sums have 0.23 states per eV and atom at the Fermi level.", "The resistivity times λ is 32.2 × 10⁻¹⁶ Ω m² in the ab plane and 13.7 along c, with a harmonic mean of 22.2."]}, "run_times": {"this_property": ["r²SCAN single point with band energies, 2 runs (8 atoms, 384 k-points): 14 s (bands at 75 k-points) and 18 s (bands at 168 k-points) on 4 vCPUs (AMD EPYC).", "r²SCAN single point with band energies, 5 runs (8 atoms, 384 k-points): from 11 s (bands at 320 k-points) to 23 s (bands at 1,086 k-points) on 16 vCPUs (AMD EPYC), summing to 82 s.", "BoltzTraP2, band interpolation and Boltzmann transport, 4 runs (8 atoms, 5 bands): from 10 s (75 irreducible k-points) to 19 s (1,086 irreducible k-points) on 4 vCPUs (AMD EPYC), summing to 50 s.", "Together these used 27 vCPU-minutes."]}}